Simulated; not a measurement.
{"formula": "WMoS4", "space_group": "P-3m1", "property": "point defect", "of": {"defect": "W on Mo's site"}, "method": {"name": "HSE06 supercell at one k-point, with the atoms held where r²SCAN+rVV10 left them after a search in PBEsol, and corrected for its size", "program": "VASP 6.6.1, with our DFT code for the band gap and the permittivities, and pydefect 0.10.1 for the correction", "known_error": "This sort of defect wasn't checked systematically, but donors' levels deeper than 0.1 eV were 0.3 eV from measured ones on average, and anion vacancies' 0.5 eV."}, "notes": ["Charges from +2 to −2 were calculated, in a supercell of 108 atoms whose images lie 9.5 Å apart. There, at one mean-value k-point, away from Γ, VASP relaxed 13 defect structures with PBEsol, and then, with r²SCAN+rVV10, the best at each charge that the defect held. A relaxation stops, often at its first step in the second functional, once it is predicted to gain under 4 meV more in the first or 8 meV in the second, and that gain is counted. One that runs out of steps may have up to 50 meV left. The size correction (after Kumagai and Oba) uses a static permittivity of 5.6 to 14.0 by axis.", "Where W has a partly filled d or f shell, its levels are less sure, since its structures and spins are r²SCAN's, and a hybrid too can misplace such a shell.", "An electron that might trap itself beside it wasn't sought. Only the nearest neighbours are listed, so longer bonds may be left out."], "caution": "The crystal's structure or ground state is in some doubt; see the notes after the results.", "values": {"host_band_gap_eV": 1.35, "stable_charges": [0], "transition_levels": []}, "structure": {"cell": {"a": 3.172, "c": 24.925}, "sites": [["W", "2d", "1/3", "2/3", 0.1253], ["Mo", "2d", "1/3", "2/3", 0.6247], ["S", "2d", "1/3", "2/3", 0.3128], ["S", "2d", "1/3", "2/3", 0.4377], ["S", "2d", "1/3", "2/3", 0.8121], ["S", "2d", "1/3", "2/3", 0.9374]], "relaxed_in": "r²SCAN+rVV10", "starting_structure": "a calculated one from the Alexandria database"}, "ground_state": {"method": "r²SCAN+rVV10", "program": "our DFT code", "energy_above_hull_meV_per_atom": 0, "magnetic_order": "none"}, "notes_on_the_results": {"notes": ["VASP then ran HSE06 on one of the defect's structures and on the perfect cell, with the atoms held. Those are the states that were stable in r²SCAN or might become so, and the hybrid hasn't tested any other charge. The valence-band top is the perfect cell's highest level, moved by r²SCAN's step from its k-point to the true top, and the gap of 1.3 eV is HSE06's by our DFT code. These values leave out spin–orbit coupling, which narrows the ground state's gap by 0.02 eV.", "The defect is neutral at every Fermi level, with no level found in the gap. No positive state was found to be stable in the gap. No negative state was found to be stable in the gap.", "Counting from the valence-band top, the study from r²SCAN+rVV10's energies, in the same gap, has no level in the gap.", "At a charge of 0, it has 6 S at 2.40 Å, where Mo had 6 S at 2.40 Å.", "The remaining notes are on the crystal's structure and ground state.", "The crystal's relaxation moved far from the starting structure.", "At its size, the gap in r²SCAN+rVV10 is typically 20 to 40% too narrow, by our tests, and can be under half the real one."]}, "run_times": {"this_property": ["Our DFT code, r²SCAN single point, 2 runs (12 atoms): 4 s (49 k-points) and 21 s (225 k-points) on 4 vCPUs.", "Our DFT code, r²SCAN single point with band energies (12 atoms, 144 k-points, bands at 122 k-points): 8 s on 16 vCPUs (AMD EPYC).", "Our DFT code, r²SCAN single point with band energies, 3 runs (12 atoms, 144 k-points): from 6 s (bands at 21 k-points) to 20 s (bands at 17 k-points) on 4 vCPUs, summing to 34 s.", "Our DFT code, HSE06 single point with band energies (12 atoms, 144 k-points, bands at 1 k-point): 1.9 min on 16 vCPUs (AMD EPYC).", "Our DFT code, HSE06 single point (12 atoms, 144 k-points): 61 s on 16 vCPUs (AMD EPYC).", "Our DFT code, r²SCAN DFPT Γ-point phonons, permittivity and Born charges with their ground state (12 atoms, 144 k-points, further k-points of its own for the field's response): 44 s on 16 vCPUs (AMD EPYC).", "pydefect, finite-size charge corrections, 12 runs: 2 to 3 s each on 4 vCPUs (Intel Xeon), summing to 32 s.", "Its runs, timed or not, include those on the perfect crystal, and the semilocal search for the defect's structures."]}}